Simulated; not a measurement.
{"property": "hyperfine couplings of a paramagnetic defect, as ESR and ENDOR would see them", "host": "zinc-blende GaAs", "formula": "GaAs", "defect": "N on a site of As next to Se on a site of As", "symbol": "N_As–Se_As", "charge": 0, "spin_S": "1/2", "method": "Every coupling is calculated by DFT, and not measured, in the plane-wave PAW program VASP 6.6.1 (a patched build), with the tensors as in Szász, Hornos, Marsman and Gali (Phys. Rev. B 88, 075202). Each is under its method's name: the screened hybrid HSE06; DD-PBE0, an unscreened hybrid with a share of 1/ε∞ = 0.086 of exact exchange (with ε∞ from r²SCAN in our DFT code); the meta-GGA r²SCAN; or the GGA PBEsol. With less exact exchange a trapped carrier tends to spread further. The cell has 216 sites, on r²SCAN's lattice from our DFT code, with one mean-value k-point, a cutoff of 400 eV and the PAW files As_GW, Ga_GW, N and Se_GW. The starting structure and the spin came from an earlier search over sites, shapes and spins, in r²SCAN and HSE06 in our DFT code. HSE06 relaxed it at that spin, aiming at forces under 0.05 eV/Å. Each method was then made self-consistent at that one structure and spin, from HSE06's orbitals. To show the one k-point's error, which is probably smaller in the hybrids, PBEsol was also run on a 2×2×2 Monkhorst–Pack mesh. The contact term includes VASP's perturbative term for the core's polarisation at N, which VASP finds with a GGA's potential in every method. It leaves out the frozen core's polarisation at As, Ga and Se. No quadrupole coupling is given for Ga, as the field gradient there depends too much on the PAW file or on spin–orbit coupling. The calculation is scalar-relativistic, with no spin–orbit coupling, and so has no g shift and no orbital term. It has no vibrations either. Nuclear spins, moments and abundances are from EasySpin's table, after Stone (IAEA INDC(NDS)-0658 and 0650).", "lab_check": "For nuclei other than transition-metal guests' own, the method passed its check against 73 measured couplings of 45 centres: HSE06's median error in a coupling's size was 7%, with 65 within 30%. DD-PBE0's was 7%, r²SCAN's 10% and PBEsol's 19%. HSE06's median error in 16 measured quadrupole couplings' sizes was 8%, and 58 of 71 centres had the point group of their source's model. Signs weren't checked, and many of the measured values were read from abstracts or from others' tables. Another 8 measured centres have no finished calculation.", "known_error": "In tests in HSE06 on a few centres, the largest coupling of the atom with the most spin changed by up to 7% in a cell twice as large (5 centres, in SiC, AlN, Si₃N₄ and HfO₂), by up to 3% with a higher cutoff and finer grids (9 centres), and by under 1% when relaxed further (10). In the first two of those tests, weaker couplings changed by up to 11% and 6%. All of those were at the Γ point. For five more centres in smaller cells of InGaZnO₄, In₂O₃ and ZnO, three of them at a mean-value point, the higher cutoff and finer grids changed none by over 4%. In narrower gaps the spin reaches further, and the errors are larger: for Se⁺ in Si, in PBEsol, 512 sites on a mesh changed the nearest Si's coupling by about 20%, and a weaker one by over a factor of two. Each PAW file was tested on a few small radicals or free ions, against all-electron X2C in PySCF in the same functional, with the coupling's operator by our own code. Each isotope below has VASP's error in a for the worst test with s-like spin, and for the worst with pure p or d spin, whose a comes from polarisation alone, where there was such a test. Those errors are percentages of the all-electron HSE06 value, and a positive one lies on the side away from zero. With p or d spin, much of r²SCAN's and PBEsol's difference from HSE06 in a is this error in the core's treatment, so b and the atoms' spins compare the functionals more fairly. The field gradients weren't tested in that way. Quadrupole couplings of B, Zn, Ga, Ge and In may be somewhat off. Searching 61 defects again, with three times the random moves, found a lower state at 7 of their 183 stable charges (4%).", "definitions": "Couplings are for H = S·A·I, with the state's whole spin S, and include the sign of the isotope's magnetic moment. The isotropic part a is the contact term. The axial part b is half of the dipolar principal value of largest size, so an axial tensor has a + 2b along its axis and a − b across it. At g = 2, 28.0 MHz splits a line by 1 mT. Vzz is the electric field gradient's principal value of largest size, and η is |Vxx − Vyy|/|Vzz|. In the methods other than HSE06, b and Vzz are from the principal values whose axes lie nearest to HSE06's. An atom's spin is the net spin, in electrons, of all the space that is nearer to it than to any other atom, so a vacancy's is shared among its neighbours. The parts by angular momentum are those within its PAW sphere, which misses much of a diffuse orbital and can take in some of a neighbour's. Places are in Å from the defect's middle. They and the axes are in the Cartesian frame of the primitive cell below. A small v is a vacancy.", "notes": ["In the search this charge was never the lowest, at any Fermi level in the gap, so it would be seen only out of equilibrium, as after light or irradiation.", "In HSE06 26% of the net spin lies on the half of the cell's atoms that are furthest from the defect and from its main spins, so the cell is too small for this state, and its couplings would be quite different in a real crystal.", "In PBEsol on the mesh a level is partly filled, or a filled one lies above an empty one, so there the state isn't a gapped ground state at this spin."], "structure_in_HSE06": {"in_words": "One Se lies on a 4-fold site of As, with 4 Ga at 2.53 to 2.70 Å. One N lies on a 4-fold site of As, with 4 Ga at 2.04 to 2.07 Å. Those two atoms are 4.00 Å apart.", "atoms_as_element_x_y_z_spin": ["Se -1.41 -0.01 -1.41 0.02", "N 1.41 0.01 1.41 0.07", "Ga 0.28 -1.25 0.28 0.10", "Ga 0.21 1.19 2.60 0.06", "Ga 2.60 1.19 0.20 0.06", "Ga 2.61 -1.19 2.60 0.04", "Ga 0.00 1.47 -2.91 0.00", "Ga -2.91 1.47 0.00 0.00", "Ga -2.91 -1.45 -2.92 0.01"]}, "spin_on_all_atoms_by_element": {"HSE06": {"As": 0.37, "Ga": 0.55, "N": 0.07, "Se": 0.02}, "DD-PBE0": {"As": 0.39, "Ga": 0.54, "N": 0.06, "Se": 0.02}, "r²SCAN": {"As": 0.38, "Ga": 0.54, "N": 0.07, "Se": 0.02}, "PBEsol": {"As": 0.4, "Ga": 0.53, "N": 0.05, "Se": 0.01}, "PBEsol on the mesh": {"As": 0.4, "Ga": 0.54, "N": 0.05, "Se": 0.01}}, "isotopes": {"¹⁴N": {"I": "1", "γ/2π_MHz/T": 3.078, "Q_barn": 0.02044, "natural_abundance_percent": 99.632, "tests_on_radicals": {"with s-like spin": {"all_electron_a_in_HSE06_MHz": 127, "VASP's_error_percent": {"HSE06": 2, "r²SCAN": 13, "PBEsol": 5}}, "with pure p spin": {"all_electron_a_in_HSE06_MHz": 26.2, "VASP's_error_percent": {"HSE06": 6, "r²SCAN": 67, "PBEsol": 22}}, "VASP's_error_in_b_in_HSE06_percent": 3}}, "⁷⁷Se": {"I": "1/2", "γ/2π_MHz/T": 8.157, "natural_abundance_percent": 7.63, "tests_on_radicals": {"with s-like spin": {"all_electron_a_in_HSE06_MHz": 1098, "VASP's_error_percent": {"HSE06": 2, "r²SCAN": -3, "PBEsol": 5}}, "with pure p spin": {"all_electron_a_in_HSE06_MHz": -26.3, "VASP's_error_percent": {"HSE06": 36, "r²SCAN": 220, "PBEsol": -86}}, "VASP's_error_in_b_in_HSE06_percent": 2}}, "⁶⁹Ga": {"I": "3/2", "γ/2π_MHz/T": 10.248, "Q_barn": 0.171, "natural_abundance_percent": 60.108, "tests_on_radicals": {"with s-like spin": {"all_electron_a_in_HSE06_MHz": 1783, "VASP's_error_percent": {"HSE06": 1, "r²SCAN": -4, "PBEsol": 1}}, "with pure p spin": {"all_electron_a_in_HSE06_MHz": -310, "VASP's_error_percent": {"HSE06": 6, "r²SCAN": 39, "PBEsol": 2}}, "VASP's_error_in_b_in_HSE06_percent": 3}}, "⁷⁵As": {"I": "3/2", "γ/2π_MHz/T": 7.315, "Q_barn": 0.314, "natural_abundance_percent": 100.0, "tests_on_radicals": {"with s-like spin": {"all_electron_a_in_HSE06_MHz": 1127, "VASP's_error_percent": {"HSE06": 2, "r²SCAN": -3, "PBEsol": 3}}, "with pure p spin": {"all_electron_a_in_HSE06_MHz": -25.0, "VASP's_error_percent": {"HSE06": 43, "r²SCAN": 218, "PBEsol": -30}}, "VASP's_error_in_b_in_HSE06_percent": 1}}}, "about_the_shells": "No symmetry was imposed on the runs. The approximate point group has those of the crystal's operations that keep the nearby atoms within 0.07 Å (0.2 Å in a flexible network, if its bonds match), and the main spins and their couplings within 15%, in HSE06 or on a mesh if one was run. Spins and tensors are averaged over it, since the supercell and its k-point often have less symmetry than the defect. Where they split like nuclei by more than that, the group found is too low. A shell is the nuclei of one element that lie about as far from the defect's middle and whose principal values match within about 5% of the largest, by symmetry or by chance. Its values are their mean, and its place, neighbours and axis are those of one of them. Only the defect's own atoms, those with the most spin and the most strongly coupled are given, and none that lies nearly as close to the defect's image in the next cell. The values are for one frozen structure, whose spin can be gathered on fewer atoms than ESR finds. A real centre that hops or tunnels between like distortions shows their average, and one on another of the host's sites may differ.", "approximate_point_group": "Cs", "shells": [{"nucleus": "¹⁴N", "count": 1, "role": "the defect's own", "place_Å": "1.41 0.01 1.41", "from_the_nearest_atom_with_the_most_spin_Å": 2.04, "neighbours": "4 Ga at 2.04 to 2.07 Å", "spin_on_each_atom": {"HSE06": 0.065, "DD-PBE0": 0.059, "r²SCAN": 0.067, "PBEsol": 0.052, "PBEsol on the mesh": 0.049}, "spin_in_its_sphere_in_HSE06": {"s": 0.046, "p": 0.001}, "isotropic_a_MHz": {"HSE06": 154, "DD-PBE0": 125, "r²SCAN": 136, "PBEsol": 99.8, "PBEsol on the mesh": 95.0}, "core's_part_of_a_in_HSE06_MHz": 3.93, "axial_b_MHz": {"HSE06": 0.43, "DD-PBE0": 0.4, "r²SCAN": 0.43, "PBEsol": 0.33, "PBEsol on the mesh": 0.16}, "principal_values_in_HSE06_MHz": [155, 154, 154], "quadrupole_coupling_eQVzz/h_MHz": {"HSE06": -0.14, "DD-PBE0": -0.15, "r²SCAN": -0.15, "PBEsol": -0.16, "PBEsol on the mesh": -0.1}, "η_in_HSE06": 0.72}, {"nucleus": "⁷⁷Se", "count": 1, "role": "the defect's own", "caution": "Some of these results are doubtful; see the notes after them.", "place_Å": "-1.41 -0.01 -1.41", "from_the_nearest_atom_with_the_most_spin_Å": 2.7, "neighbours": "4 Ga at 2.53 to 2.70 Å", "spin_on_each_atom": {"HSE06": 0.018, "DD-PBE0": 0.016, "r²SCAN": 0.017, "PBEsol": 0.014, "PBEsol on the mesh": 0.014}, "spin_in_its_sphere_in_HSE06": {"s": 0.002, "p": 0.005, "d": 0.001}, "isotropic_a_MHz": {"HSE06": 67.6, "DD-PBE0": 38.6, "r²SCAN": 49.1, "PBEsol": 16.1, "PBEsol on the mesh": 97.2}, "axial_b_MHz": {"HSE06": 5.61, "DD-PBE0": 5.49, "r²SCAN": 5.61, "PBEsol": 5.22, "PBEsol on the mesh": 2.79}, "principal_values_in_HSE06_MHz": [78.8, 63.6, 60.4], "axis_of_b_in_HSE06": "-0.53 0.66 -0.53", "notes_on_the_results": {"caution": ["Between the one k-point and the mesh, PBEsol differs by over a third in this shell's largest hyperfine coupling, so every method is rough there."]}}, {"nucleus": "⁶⁹Ga", "count": 1, "role": "the one with the most spin in HSE06", "place_Å": "0.28 -1.25 0.28", "neighbours": "1 N at 2.04 Å, 2 As at 2.50 Å and 1 Se at 2.70 Å", "spin_on_each_atom": {"HSE06": 0.099, "DD-PBE0": 0.08, "r²SCAN": 0.086, "PBEsol": 0.064, "PBEsol on the mesh": 0.06}, "spin_in_its_sphere_in_HSE06": {"s": 0.075, "p": 0.004, "d": 0.006}, "isotropic_a_MHz": {"HSE06": 1257, "DD-PBE0": 1031, "r²SCAN": 1157, "PBEsol": 812, "PBEsol on the mesh": 652}, "axial_b_MHz": {"HSE06": 1.49, "DD-PBE0": 0.75, "r²SCAN": 1.21, "PBEsol": 0.15, "PBEsol on the mesh": 1.98}, "principal_values_in_HSE06_MHz": [1260, 1256, 1255]}, {"nucleus": "⁶⁹Ga", "count": 2, "place_Å": "2.60 1.19 0.20", "from_the_nearest_atom_with_the_most_spin_Å": 3.36, "neighbours": "1 N at 2.06 Å and 3 As at 2.50 to 2.52 Å", "spin_on_each_atom": {"HSE06": 0.055, "DD-PBE0": 0.048, "r²SCAN": 0.049, "PBEsol": 0.04, "PBEsol on the mesh": 0.035}, "spin_in_its_sphere_in_HSE06": {"s": 0.029, "p": 0.011, "d": 0.002}, "isotropic_a_MHz": {"HSE06": 478, "DD-PBE0": 430, "r²SCAN": 467, "PBEsol": 362, "PBEsol on the mesh": 280}, "axial_b_MHz": {"HSE06": 3.71, "DD-PBE0": 3.22, "r²SCAN": 3.19, "PBEsol": 2.82, "PBEsol on the mesh": 2.09}, "principal_values_in_HSE06_MHz": [486, 475, 474], "axis_of_b_in_HSE06": "-0.26 -0.64 0.72"}, {"nucleus": "⁶⁹Ga", "count": 2, "caution": "Some of these results are doubtful; see the notes after them.", "place_Å": "-2.83 -4.22 -0.04", "from_the_nearest_atom_with_the_most_spin_Å": 4.31, "neighbours": "4 As at 2.45 to 2.47 Å", "spin_on_each_atom": {"HSE06": 0.023, "DD-PBE0": 0.021, "r²SCAN": 0.022, "PBEsol": 0.02, "PBEsol on the mesh": 0.013}, "spin_in_its_sphere_in_HSE06": {"s": 0.012, "p": 0.007, "d": 0.001}, "isotropic_a_MHz": {"HSE06": 192, "DD-PBE0": 185, "r²SCAN": 191, "PBEsol": 170, "PBEsol on the mesh": 97.7}, "axial_b_MHz": {"HSE06": 3.32, "DD-PBE0": 2.92, "r²SCAN": 3.37, "PBEsol": 2.51, "PBEsol on the mesh": 1.53}, "principal_values_in_HSE06_MHz": [199, 190, 188], "axis_of_b_in_HSE06": "0.41 0.13 0.90", "notes_on_the_results": {"caution": ["Between the one k-point and the mesh, PBEsol differs by over a third in this shell's largest hyperfine coupling, so every method is rough there."]}}, {"nucleus": "⁷⁵As", "count": 2, "caution": "Some of these results are doubtful; see the notes after them.", "place_Å": "-1.40 -2.76 1.36", "from_the_nearest_atom_with_the_most_spin_Å": 2.5, "neighbours": "4 Ga at 2.44 to 2.50 Å", "spin_on_each_atom": {"HSE06": 0.032, "DD-PBE0": 0.028, "r²SCAN": 0.03, "PBEsol": 0.024, "PBEsol on the mesh": 0.021}, "spin_in_its_sphere_in_HSE06": {"s": 0.007, "p": 0.009, "d": 0.001}, "isotropic_a_MHz": {"HSE06": 176, "DD-PBE0": 157, "r²SCAN": 161, "PBEsol": 134, "PBEsol on the mesh": 73.6}, "axial_b_MHz": {"HSE06": 7.08, "DD-PBE0": 6.02, "r²SCAN": 6.77, "PBEsol": 4.77, "PBEsol on the mesh": 4.78}, "principal_values_in_HSE06_MHz": [190, 171, 167], "axis_of_b_in_HSE06": "-0.40 -0.57 0.72", "quadrupole_coupling_eQVzz/h_MHz": {"HSE06": 30.7, "DD-PBE0": 31.7, "r²SCAN": 31.6, "PBEsol": 32.2, "PBEsol on the mesh": 35.0}, "η_in_HSE06": 0.37, "notes_on_the_results": {"caution": ["Between the one k-point and the mesh, PBEsol differs by over a third in this shell's largest hyperfine coupling, so every method is rough there."]}}, {"nucleus": "⁶⁹Ga", "count": 1, "caution": "Some of these results are doubtful; see the notes after them.", "place_Å": "2.61 -1.19 2.60", "from_the_nearest_atom_with_the_most_spin_Å": 3.29, "neighbours": "1 N at 2.07 Å and 3 As at 2.49 to 2.50 Å", "spin_on_each_atom": {"HSE06": 0.036, "DD-PBE0": 0.028, "r²SCAN": 0.03, "PBEsol": 0.022, "PBEsol on the mesh": 0.033}, "spin_in_its_sphere_in_HSE06": {"s": 0.01, "p": 0.013, "d": 0.001}, "isotropic_a_MHz": {"HSE06": 157, "DD-PBE0": 102, "r²SCAN": 132, "PBEsol": 47.5, "PBEsol on the mesh": 255}, "axial_b_MHz": {"HSE06": 5.0, "DD-PBE0": 4.25, "r²SCAN": 4.45, "PBEsol": 3.7, "PBEsol on the mesh": 2.74}, "principal_values_in_HSE06_MHz": [167, 152, 152], "axis_of_b_in_HSE06": "-0.54 0.64 -0.54", "notes_on_the_results": {"caution": ["Between the one k-point and the mesh, PBEsol differs by over a third in this shell's largest hyperfine coupling, so every method is rough there."]}}, {"nucleus": "⁶⁹Ga", "count": 2, "caution": "Some of these results are doubtful; see the notes after them.", "place_Å": "5.58 4.21 -0.04", "from_the_nearest_atom_with_the_most_spin_Å": 7.61, "neighbours": "4 As at 2.45 to 2.47 Å", "spin_on_each_atom": {"HSE06": 0.016, "DD-PBE0": 0.016, "r²SCAN": 0.016, "PBEsol": 0.015, "PBEsol on the mesh": 0.009}, "spin_in_its_sphere_in_HSE06": {"s": 0.009, "p": 0.005}, "isotropic_a_MHz": {"HSE06": 149, "DD-PBE0": 150, "r²SCAN": 153, "PBEsol": 143, "PBEsol on the mesh": 79.7}, "axial_b_MHz": {"HSE06": 2.16, "DD-PBE0": 2.02, "r²SCAN": 2.28, "PBEsol": 1.85, "PBEsol on the mesh": 0.98}, "principal_values_in_HSE06_MHz": [153, 148, 146], "axis_of_b_in_HSE06": "-0.08 -0.41 0.91", "notes_on_the_results": {"caution": ["Between the one k-point and the mesh, PBEsol differs by over a third in this shell's largest hyperfine coupling, so every method is rough there."]}}], "agreement_between_methods": {"about": "Each is against HSE06. The overlap is 1 − Σ|s − s′|/Σ(|s| + |s′|) over all atoms, and is 1 where their spins are the same. The counts and the mean are over the shells above that have a principal value of 5 MHz or more in HSE06, and the mean is of the changes' sizes, in the principal value whose axis lies nearest to that of HSE06's largest.", "DD-PBE0": {"overlap_of_the_atoms'_spins": 0.92, "shells_with_the_same_sign_of_a": "8 of 8", "same_strongest_shell": true, "mean_change_in_the_largest_principal_value_percent": 17}, "r²SCAN": {"overlap_of_the_atoms'_spins": 0.95, "shells_with_the_same_sign_of_a": "8 of 8", "same_strongest_shell": true, "mean_change_in_the_largest_principal_value_percent": 9}, "PBEsol": {"overlap_of_the_atoms'_spins": 0.85, "shells_with_the_same_sign_of_a": "8 of 8", "same_strongest_shell": true, "mean_change_in_the_largest_principal_value_percent": 34}}, "host_crystal": {"space_group": "F-43m", "primitive_cell_Å": ["2.8340 -2.8341 0.0000", "-2.8340 0.0000 -2.8340", "2.8340 2.8341 0.0000"], "supercell_matrix": [[3, 6, 3], [3, 0, 3], [3, 0, -3]], "nearest_image_Å": 17}, "run_times": ["a rough start in PBEsol or PBEsol+U, an HSE06 relaxation, and the couplings in HSE06 and then in the three other methods, and in PBEsol on a mesh, in VASP (216 atoms): 10,600 s on 32 vCPUs (AMD EPYC)."]}